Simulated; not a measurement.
{"material": "amorphous Zn₆₅Sn₃₅ oxide", "family": "amorphous oxide semiconductors", "design": {"base": "Zn", "second": "Sn", "second_percent": 35, "third": null, "third_percent": 0, "fourth": null, "fourth_percent": 0}, "nominal_atomic_percent": {"O": 57.45, "Sn": 14.89, "Zn": 27.66}, "method": "One cell of this glass, which learned potentials quenched from the melt and DFT then relaxed. One cell's values scatter about the glass's. Springs kept the hot anions from pairing. So fast a quench leaves more disorder than a real glass has, and the composition may really crystallise or unmix. VASP then calculated the cells in r²SCAN+rVV10 at one k-point, without spin. A cell counts as relaxed if no force is over 0.15 eV/Å. A learned potential proposes how the ions follow a strain or a field, and directions in which it slides are pinned. That can leave one cell's modulus a fifth too high. The moduli are Voigt's averages, an upper bound. Neighbours are counted within 1.32 times the cation's usual distance to its three nearest anions, and their means are over the cations. The mean bond length averages each kind of bond's median. The formation energy is from the elements' crystals and molecules, whose runs had their own cutoff and k-meshes, with no correction. The electrons' responses are plain r²SCAN's. ε∞ is from our DFT code, by perturbation theory on a 3×3×3 mesh, with the cells as VASP had relaxed them. The ions' part of κ is VASP's, with Born charges from a finite field at one k-point. The spectrum is VASP's, of independent electrons on a 3×3×3 mesh, with the empty bands raised by HSE06's shift. Tauc's line is fitted where α is 30,000 to 200,000 per cm, and no gap is given where it ends well below the cells' lowest transitions. The index is at 633 nm, from our DFT code's ε∞, with that spectrum's dispersion.", "check_against_measurements": {"summary": "Against measurements on dense films and bulk glasses of oxides and oxynitrides, this method's mean error, and its root-mean-square error in a change, were: density 1% low and 5% (45 cases); Young's modulus 18% low and 21% (29 cases); index 1% high and 3% (34 cases); dielectric constant κ 3% low and 37% (76 cases); Tauc gap 13% low and 23% (31 cases, and 1 with no value). Over amorphous materials of all sorts, they were 1% high and 2% for 50 bond lengths, and 1% high and 13% for 53 coordination numbers. No formation energy or thermal conductivity was compared. Those cases had ε∞ from VASP's finite field at one k-point, so the index and κ with our DFT code's ε∞ haven't been compared with measurements.", "properties": {"density": {"bar": "met", "least_change_taken_as_resolved": "12%"}, "Young's modulus": {"bar": "missed, with an error in a change of 21% (23% among films), against a bar of 11% and 64% for predicting no change", "least_change_taken_as_resolved": "26%"}, "refractive index": {"bar": "missed, with an error in a change of 4.1% among films, against a bar of 3.5% and 19% for predicting no change", "least_change_taken_as_resolved": "7%"}, "dielectric constant κ": {"bar": "missed, with an error in a change of 37% (45% among films), against a bar of 15% and 90% for predicting no change", "least_change_taken_as_resolved": "57%"}, "mean bond length": {"bar": "missed, with an error in a change of 2.7% among films, against a bar of 2% and 22% for predicting no change", "least_change_taken_as_resolved": "4%"}, "mean coordination number": {"bar": "missed, with an error in a change of 13% (15% among films), against a bar of 10% and 69% for predicting no change", "least_change_taken_as_resolved": "17%"}}}, "atoms_in_the_cell": {"O": 58, "Sn": 15, "Zn": 28}, "density_g_per_cm3": 6.24, "youngs_modulus_gpa": 115.082, "mean_coordination": 4.977, "mean_bond_length_angstrom": 2.036, "formation_energy_ev_per_atom": -1.677, "static_dielectric_constant": 14.731, "refractive_index": 2.14, "bulk_modulus_gpa": 120.739, "shear_modulus_gpa": 42.904, "electronic_dielectric_constant": 4.332, "hse06_gap_between_levels_at_gamma_ev": 2.337, "failures": [], "structure_from_the_learned_potential": {"cubic_cell_side_angstrom": 10.665, "positions_angstrom": {"O": [[0.721, 6.941, 2.584], [2.772, 2.791, 5.346], [8.825, 6.351, 1.357], [4.575, 10.029, 4.094], [4.034, 9.345, 0.963], [6.35, 3.821, 9.382], [1.427, 7.142, 5.506], [1.751, 9.541, 3.477], [6.705, 7.084, 3.04], [5.229, 9.35, 9.088], [1.029, 1.472, 8.314], [8.467, 3.426, 1.02], [5.184, 1.965, 4.31], [8.958, 8.668, 0.125], [4.761, 0.586, 6.806], [8.37, 5.609, 9.254], [8.628, 2.732, 8.499], [3.673, 3.128, 8.349], [7.98, 1.992, 3.729], [0.006, 2.075, 2.982], [0.566, 4.288, 4.545], [7.65, 8.57, 8.059], [7.474, 8.148, 5.348], [6.471, 7.542, 0.351], [9.392, 8.903, 3.017], [9.536, 6.809, 5.08], [7.316, 10.587, 5.95], [4.759, 6.336, 9.005], [9.21, 1.058, 0.419], [6.085, 4.875, 4.091], [10.261, 1.744, 6.03], [4.472, 8.284, 6.538], [1.398, 1.627, 0.655], [10.141, 9.457, 5.525], [3.367, 0.58, 9.502], [7.039, 5.914, 6.673], [0.292, 3.609, 9.773], [0.876, 4.252, 1.821], [8.697, 4.639, 3.723], [2.36, 10.375, 6.304], [1.079, 4.451, 7.422], [3.628, 4.242, 2.916], [2.699, 8.566, 9.058], [10.295, 6.835, 7.677], [5.548, 1.529, 1.229], [0.753, 9.675, 0.723], [0.913, 6.605, 10.3], [5.968, 4.558, 1.451], [7.143, 10.025, 2.556], [3.973, 7.236, 3.657], [10.4, 9.49, 8.248], [6.491, 1.02, 9.181], [2.701, 1.397, 3.149], [6.341, 3.128, 6.596], [9.279, 4.218, 6.419], [4.051, 5.346, 6.156], [3.21, 3.777, 0.148], [3.797, 6.474, 0.989]], "Sn": [[4.576, 7.818, 10.318], [7.554, 6.189, 4.692], [0.387, 8.236, 4.062], [7.536, 4.306, 7.793], [1.951, 3.256, 3.434], [9.607, 2.946, 4.562], [9.122, 8.3, 6.821], [10.394, 2.738, 0.913], [0.194, 5.641, 6.078], [4.956, 5.898, 2.615], [3.534, 0.892, 5.04], [3.699, 9.801, 7.767], [2.307, 2.327, 9.654], [7.86, 8.163, 1.781], [10.433, 2.879, 7.742]], "Zn": [[7.614, 2.262, 10.168], [7.228, 3.651, 2.73], [8.309, 9.798, 4.41], [9.977, 10.201, 10.079], [10.099, 5.497, 2.569], [3.474, 8.875, 2.816], [2.413, 9.923, 10.598], [10.272, 5.478, 9.518], [4.913, 3.803, 5.174], [4.494, 3.088, 1.515], [6.864, 10.304, 7.933], [0.053, 7.839, 0.959], [7.856, 7.513, 9.601], [6.76, 1.633, 5.404], [0.925, 7.922, 8.764], [5.269, 6.579, 7.202], [0.512, 0.055, 6.802], [4.568, 4.549, 9.618], [5.152, 0.263, 10.458], [5.494, 0.515, 2.826], [2.119, 5.465, 0.783], [7.545, 5.139, 0.371], [3.324, 7.01, 5.41], [5.804, 9.206, 5.402], [5.34, 2.134, 8.029], [1.255, 0.311, 2.256], [2.868, 4.023, 6.869], [8.291, 0.802, 2.072]]}}, "structure_relaxed_by_dft": {"cubic_cell_side_angstrom": 10.65, "positions_angstrom": {"O": [[0.745, 6.916, 2.573], [2.772, 2.791, 5.348], [8.828, 6.347, 1.348], [4.565, 10.012, 4.094], [4.034, 9.343, 0.963], [6.324, 3.802, 9.354], [1.427, 7.129, 5.5], [1.747, 9.528, 3.476], [6.703, 7.068, 3.027], [5.227, 9.327, 9.078], [1.022, 1.46, 8.318], [8.451, 3.423, 1.031], [5.182, 1.962, 4.301], [8.927, 8.665, 0.105], [4.766, 0.596, 6.798], [8.35, 5.592, 9.241], [8.607, 2.711, 8.488], [3.663, 3.124, 8.339], [7.968, 1.978, 3.725], [0.001, 2.06, 2.982], [0.571, 4.275, 4.549], [7.607, 8.54, 8.027], [7.469, 8.134, 5.32], [6.458, 7.51, 0.347], [9.392, 8.88, 2.987], [9.53, 6.789, 5.048], [7.327, 10.566, 5.946], [4.738, 6.326, 8.987], [9.196, 1.058, 0.41], [6.077, 4.87, 4.089], [10.252, 1.744, 6.027], [4.469, 8.281, 6.534], [1.398, 1.621, 0.659], [10.126, 9.443, 5.499], [3.371, 0.579, 9.49], [7.046, 5.909, 6.66], [0.282, 3.607, 9.765], [0.874, 4.239, 1.826], [8.685, 4.62, 3.713], [2.362, 10.37, 6.298], [1.074, 4.446, 7.421], [3.631, 4.24, 2.923], [2.688, 8.558, 9.042], [10.263, 6.83, 7.658], [5.591, 1.533, 1.232], [0.739, 9.663, 0.719], [0.915, 6.605, 10.282], [5.958, 4.549, 1.442], [7.135, 10.004, 2.552], [3.977, 7.232, 3.655], [10.36, 9.486, 8.218], [6.484, 1.01, 9.181], [2.7, 1.397, 3.141], [6.333, 3.126, 6.581], [9.262, 4.212, 6.413], [4.054, 5.348, 6.147], [3.205, 3.764, 0.165], [3.789, 6.468, 0.989]], "Sn": [[4.565, 7.806, 10.302], [7.55, 6.174, 4.677], [0.387, 8.216, 4.049], [7.526, 4.296, 7.78], [1.956, 3.257, 3.433], [9.592, 2.937, 4.556], [9.098, 8.306, 6.806], [10.376, 2.731, 0.914], [0.191, 5.633, 6.072], [4.952, 5.891, 2.611], [3.53, 0.894, 5.034], [3.698, 9.798, 7.761], [2.308, 2.321, 9.646], [7.848, 8.153, 1.766], [10.415, 2.874, 7.744]], "Zn": [[7.589, 2.262, 10.172], [7.201, 3.633, 2.732], [8.294, 9.784, 4.378], [9.953, 10.19, 10.05], [10.087, 5.485, 2.567], [3.469, 8.866, 2.812], [2.4, 9.91, 10.583], [10.251, 5.479, 9.52], [4.894, 3.795, 5.163], [4.498, 3.07, 1.515], [6.858, 10.29, 7.928], [0.046, 7.829, 0.958], [7.837, 7.5, 9.572], [6.752, 1.624, 5.406], [0.917, 7.911, 8.738], [5.284, 6.586, 7.195], [0.51, 0.057, 6.779], [4.549, 4.547, 9.615], [5.154, 0.251, 10.461], [5.489, 0.508, 2.827], [2.105, 5.475, 0.809], [7.529, 5.141, 0.376], [3.326, 7.022, 5.411], [5.804, 9.19, 5.389], [5.34, 2.141, 8.035], [1.24, 0.308, 2.255], [2.868, 4.04, 6.87], [8.266, 0.812, 2.058]]}}, "run_times": ["r²SCAN response to a field in our DFT code, 4 runs (101 atoms): 29 to 30 s each on one H100."]}